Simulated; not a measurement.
{"formula": "Na4PdIn3O8", "space_group": "C2/m", "property": "relaxed structure and formation energy", "method": {"name": "r²SCAN", "program": "dft", "known_error": "On oxides and halides in our tests, it missed measured formation enthalpies by 0.07 eV per atom and volumes by 1% on average. Its competing phases and elements may have used any of our builds. Put on one zero, their energies agreed within 0.13 meV per atom in nine of ten, but about one magnetic run in fifty ended in another state."}, "notes": ["A learned potential took the relaxation's first steps, and DFT finished it. No distortion of lower symmetry was looked for, except any that an order of spins or orbitals brings, so the crystal may be unstable against one.", "The hull is built from a list of measured and predicted phases of these elements, in the same method. Most of those were relaxed by a learned potential and then loosely by DFT, which in a few left the potential's cell as it was.", "In our tests the cohesive energies of 22 transition metals missed by 0.4 eV per atom on average, and a compound carries its elements' errors in proportion.", "A label such as Na1 counts that element's sites, in the structure's order.", "The formation energy is relative to bcc Na, fcc Pd (ferromagnetic in r²SCAN, unlike the real metal; the moments lower that metal by about 10 meV per Pd atom), tetragonal In and O₂ molecules.", "Our list of phases has no other structure of this formula, so none was compared.", "r²SCAN can choose the wrong magnetic order, or give one to a crystal that really has none."], "caution": "Some of these results are doubtful; see the notes after them.", "structure": {"cell": {"a": 11.28, "b": 6.374, "c": 6.527, "beta": 124.07}, "sites": [["Na", "2a", 0, 0, 0], ["Na", "2b", 0, 0.5, 0], ["Na", "4e", 0.25, 0.25, 0], ["Pd", "2c", 0, 0, 0.5], ["In", "2d", 0, 0.5, 0.5], ["In", "4f", 0.25, 0.25, 0.5], ["O", "4i", 0.2524, 0, 0.7269], ["O", "4i", 0.2642, 0, 0.2842], ["O", "8j", 0.012, 0.2379, 0.2935]], "relaxed_in": "r²SCAN", "before_relaxation": {"source": "a calculated one from the Alexandria database", "space_group": "C2/m", "cell": {"a": 11.445, "b": 6.466, "c": 6.634, "beta": 123.99}, "sites": [["Na", "2a", 0, 0, 0], ["Na", "2b", 0, 0.5, 0], ["Na", "4e", 0.25, 0.25, 0], ["Pd", "2c", 0, 0, 0.5], ["In", "2d", 0, 0.5, 0.5], ["In", "4f", 0.25, 0.25, 0.5], ["O", "4i", 0.2529, 0, 0.7269], ["O", "4i", 0.2641, 0, 0.2841], ["O", "8j", 0.0123, 0.2379, 0.2943]]}}, "values": {"formation_energy_eV_per_atom": -1.651, "energy_above_hull_meV_per_atom": 36, "cohesive_energy_eV_per_atom": 4.05, "band_gap_eV": 0.91, "density_g_per_cm3": 5.73, "volume_Å3_per_atom": 12.15, "magnetic_order": "antiferromagnetic", "kind_of_order_is_decided_in_this_method": true, "net_moment_μB_per_formula_unit": 0.0, "dimensions_of_bonding": 3, "is_polar": false, "nearest_neighbours_Å": {"Pd–O": 2.08, "In–O": 2.16, "Na–O": 2.32}, "neighbours": {"Na1, Na2 and Na3": "6 O at 2.32 to 2.49 Å [NaO₆ octahedron, angles 79 to 101°]", "Pd": "6 O (4 at 2.08 and 2 at 2.36 Å)", "In1 and In2": "6 O at 2.16 to 2.23 Å [InO₆ octahedron, angles 81 to 99°]", "O1": "2 In at 2.16 Å, 3 Na (1 at 2.32 and 2 at 2.40 Å) and 1 Pd at 2.36 Å", "O2": "3 In (2 at 2.19 and 1 at 2.20 Å) and 3 Na (2 at 2.38 and 1 at 2.48 Å)", "O3": "1 Pd at 2.08 Å, 2 In at 2.20 and 2.23 Å and 3 Na (1 at 2.39, 1 at 2.46 and 1 at 2.49 Å)"}, "shortest_distances_of_other_pairs_Å": {"Na–Na": 3.19, "Pd–In": 3.19, "In–In": 3.19, "Na–Pd": 3.26, "Na–In": 3.26}, "lowest_mixture_of_other_formulas": [{"formula": "NaInO2", "space_group": "R-3m", "share_of_atoms": 0.75, "formation_energy_eV_per_atom": -1.88, "structure_is_from": "the Materials Project"}, {"formula": "Na2PdO3", "space_group": "Fddd", "share_of_atoms": 0.15, "formation_energy_eV_per_atom": -1.252, "structure_is_by_analogy": true}, {"formula": "NaPd3O4", "space_group": "Pm-3n", "share_of_atoms": 0.1, "formation_energy_eV_per_atom": -0.891, "structure_is_from": "the Materials Project"}], "energy_above_that_mixture_meV_per_atom": 36}, "notes_on_the_results": {"notes": ["Through their 6 O, Na1 and Na3 each share edges with 6 Na, 2 Pd and 4 In, and corners with 6 In. Through its 6 O, Na2 shares edges with 6 Na and 6 In, and corners with 6 Pd. Through its 6 O, Pd shares edges with 6 Na and 6 In, and corners with 6 Na. Through its 6 O, each In shares edges with 6 Na, 2 Pd and 4 In, and corners with 6 Na.", "Whether the band gap is direct is left open, since the calculated cell, of 32 atoms, is nearly 8 copies of a smaller one, whose bands it folds together.", "Without a U, the gap in r²SCAN of a compound with moments on an open d shell can be several times too narrow."]}, "run_times": {"relaxation_and_ground_state": ["The learned potential PET-MAD, first guess at the structure, which DFT may not use (16 atoms): 14 s on 4 vCPUs (AMD EPYC).", "r²SCAN single point, 2 runs (16 atoms): 20 s (120 k-points, light settings) and 24 s (48 k-points, spin-polarised) on 4 vCPUs (Intel Xeon).", "r²SCAN single point, 11 runs (spin-polarised): from 7 s (16 atoms, 120 k-points, light settings) to 27 s (32 atoms, 108 k-points) on 16 vCPUs, summing to 2.5 min.", "r²SCAN relaxation, 3 runs (16 atoms, spin-polarised): from 13 s (200 k-points, 2 steps) to 25 s (120 k-points, 6 steps) on 16 vCPUs (Intel Xeon), summing to 62 s.", "r²SCAN single point with band energies, 3 runs (32 atoms, 108 k-points, spin-polarised): from 23 s (bands at 15 k-points) to 90 s (bands at 103 k-points) on 16 vCPUs (Intel Xeon), summing to 2.5 min.", "Together these used 99 vCPU-minutes."]}}